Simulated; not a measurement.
{"formula": "TlCrTe2", "space_group": "P-3m1", "property": "electric field gradients and quadrupole couplings", "method": {"name": "r²SCAN+rVV10", "program": "dft", "known_error": "In our tests on 74 crystals, none a known magnet or with a U, 83 quadrupole couplings lay typically 10% from the measured ones, but small ones can be far off, and in four salts with nearly degenerate d orbitals Fe's Mössbauer splittings were mostly 1.6 to 3 times too large."}, "notes": ["The gradients are for atoms at rest. Vzz is the tensor's principal value of largest size. A coupling is the size of eQVzz/h, for the isotope's tabulated quadrupole moment Q (Stone, IAEA, INDC(NDS)-0833, 2021).", "Spin–orbit coupling is left out, which can move the gradients at and beside Tl and Te. In our tests it moved some heavy elements' by next to nothing, and Bi's in Bi₂Se₃ by over half.", "We haven't compared a gradient at Tl with measurement, so the known error doesn't cover it.", "The remaining notes are on the crystal's structure and ground state.", "r²SCAN+rVV10 can give a metal moments that are too large, or that the real one lacks, and can choose the wrong order."], "caution": "Some of these results are doubtful; see the notes after them.", "values": {"sites": {"Tl": {"Vzz_1e21_V_per_m2": -6.21, "asymmetry": 0.0}, "Cr": {"Vzz_1e21_V_per_m2": 1.15, "asymmetry": 0.0, "Vzz_axis": "along c", "isotope": "53Cr", "quadrupole_coupling_size_MHz": 4.16, "highest_NQR_line_MHz": 2.08}, "Te": {"Vzz_1e21_V_per_m2": 5.61, "asymmetry": 0.0}}}, "structure": {"cell": {"a": 4.078, "c": 7.891}, "sites": [["Tl", "1a", 0, 0, 0], ["Cr", "1b", 0, 0, 0.5], ["Te", "2d", "1/3", "2/3", 0.3153]], "relaxed_in": "r²SCAN+rVV10", "starting_structure": "a calculated one from the Materials Project"}, "ground_state": {"method": "r²SCAN+rVV10", "program": "dft", "energy_above_hull_meV_per_atom": 0, "magnetic_order": "antiferromagnetic", "kind_of_order_is_decided_in_this_method": false}, "notes_on_the_results": {"notes": ["By Löwdin's projections, Cr's d orbitals hold 4.84 electrons, and dxy + dx²−y² − (dxz + dyz)/2 − dz² is +0.02, with z along the axis of Vzz. These counts move charge from anions to cations, so they compare only between sites with like neighbours, and to about 0.03 electron. A positive imbalance makes Vzz more positive, but uneven p orbitals, which aren't counted, often outweigh it.", "At Tl and Te, a coarser mesh of k-points may change the gradient by up to a quarter, or by 0.04 × 10²¹ V/m² where it is small.", "The gradients are those of the magnetic state, whose order, uneven filling of the orbitals or slight distortion can give a site a gradient or an asymmetry that the structure's symmetry forbids. Where it makes a site's atoms differ, the largest is given. Vzz runs from −6.21 to −5.67 at Tl and from +5.38 to +5.61 at Te. An NQR line leaves out the hyperfine field of that order, which would split it.", "The remaining notes are on the crystal's structure and ground state.", "The magnetic order is undecided, since the lowest states are too close to rank with confidence."]}, "run_times": {"this_property": ["r²SCAN+rVV10 single point with electric field gradients, 2 runs (16 atoms, spin-polarised): 26 s (288 k-points) and 40 s (512 k-points) on 16 vCPUs (AMD EPYC).", "r²SCAN+rVV10 single point (16 atoms, 768 k-points, spin-polarised): 66 s on 16 vCPUs (AMD EPYC).", "Together these used 35 vCPU-minutes."]}}